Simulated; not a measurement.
{"formula": "V4OF11", "space_group": "P1", "property": "magnetic ordering temperature, exchange couplings and magnons", "method": {"name": "r²SCAN+U (U = 1 eV on V) fit to collinear orders' energies, with a classical Monte Carlo", "program": "The DFT code and UppASD 6.0.2", "known_error": "On oxides and fluorides with a U it was mostly too low, and came within a quarter of the measured ordering temperature for 7 of 9 in our first test but only 1 of 11 in a second, where it gave 0.1 to 2 times the measured one, and it was far too high for a ferromagnetic iodide."}, "notes": ["The couplings are from the energies of collinear orders, with the relaxed crystal held. 23 runs were made, in cells of up to 32 atoms. The k-meshes have 27 to 54 points.", "The Curie–Weiss temperature is much rougher than an ordering temperature, and can have the wrong sign where couplings compete.", "A coupling's neighbours are the number of such pairs that an atom of its first site has, on average.", "With a U the couplings and magnons may still be too strong. Classical spins order too low, which can hide that in the temperature.", "An element's sites are numbered as they come in the structure.", "The remaining notes are on the crystal's structure and ground state.", "In our tests on five chlorides and bromides, the gap in r²SCAN with a U was up to 1.5 eV too narrow. We have tested no fluoride, whose gap may be several eV too narrow.", "r²SCAN+U can choose the wrong magnetic order, or give one to a crystal that really has none."], "structure": {"cell": {"a": 5.106, "b": 5.336, "c": 7.325, "alpha": 85.84, "beta": 89.45, "gamma": 89.97}, "sites": [["V", "1a", 0, 0, 0], ["V", "1a", 0.0016, 0.0005, 0.502], ["V", "1a", 0.5019, 0.5004, -0.0003], ["V", "1a", 0.5124, 0.5006, 0.4781], ["O", "1a", 0.589, 0.5004, 0.259], ["F", "1a", 0.1208, 0.0021, 0.7541], ["F", "1a", 0.19, 0.3098, 0.4484], ["F", "1a", 0.1886, 0.6907, 0.0507], ["F", "1a", 0.307, 0.8102, 0.4453], ["F", "1a", 0.3135, 0.195, 0.0575], ["F", "1a", 0.3997, 0.4986, 0.7393], ["F", "1a", 0.6859, 0.8058, 0.9397], ["F", "1a", 0.6967, 0.1936, 0.5599], ["F", "1a", 0.8086, 0.6924, 0.5577], ["F", "1a", 0.8103, 0.3082, 0.9456], ["F", "1a", 0.8816, 0.9976, 0.2482]], "relaxed_in": "r²SCAN+U (U = 1 eV on V)", "starting_structure": "a calculated one from the Materials Project"}, "values": {"curie_temperature_K": 47, "mean_field_temperature_K": 215, "curie_weiss_temperature_K": 113, "model_keeps_the_order": true, "magnon_bandwidth_meV": 174, "spin_wave_stiffness_meV_Å2": 37, "exchange_stiffness_pJ_per_m": 0.52, "mean_spins_with_what_they_induce_μB": {"V1": 2.0, "V2": 2.0, "V3": 2.0, "V4": 1.0}, "chief_couplings": [{"pair": "V3–V4", "distance_Å": 3.51, "neighbours": 1, "J_meV": 52.0}, {"pair": "V3–V4", "distance_Å": 3.82, "neighbours": 1, "J_meV": 1.4}, {"pair": "V1–V2", "distance_Å": 3.65, "neighbours": 1, "J_meV": 2.5}, {"pair": "V1–V2", "distance_Å": 3.68, "neighbours": 1, "J_meV": 2.2}, {"pair": "V2–V4", "distance_Å": 3.65, "neighbours": 1, "J_meV": 1.5}, {"pair": "V2–V4", "distance_Å": 3.67, "neighbours": 1, "J_meV": 1.3}, {"pair": "V2–V4", "distance_Å": 3.73, "neighbours": 1, "J_meV": 0.6}, {"pair": "V2–V4", "distance_Å": 3.74, "neighbours": 1, "J_meV": 2.1}, {"pair": "V1–V3", "distance_Å": 3.69, "neighbours": 4, "J_meV": {"from": 2.4, "to": 4.3}}, {"pair": "V1–V4", "distance_Å": 4.9, "neighbours": 1, "J_meV": 0.8}, {"pair": "V1–V4", "distance_Å": 5.0, "neighbours": 1, "J_meV": 0.7}, {"pair": "V2–V3", "distance_Å": 5.03, "neighbours": 1, "J_meV": -0.8}]}, "ground_state": {"method": "r²SCAN+U", "program": "dft", "energy_above_hull_meV_per_atom": 2, "magnetic_order": "ferromagnetic"}, "notes_on_the_results": {"notes": ["They are fitted to E = −Σ J e·e over pairs of unit vectors, so a positive J favours parallel spins. There are 16 couplings, out to 5.1 Å, which take in those of longer bonds. Of the couplings, 1 is too small to tell from none, and taken as none. The fit misses the energies by 0.16 meV per spin, where those energies span 39 meV per spin.", "All of one atom's couplings add up to: V1 +19.5, V2 +9.37, V3 +65.9, V4 +60.5 meV.", "In the model this order is stable against every small turn, so no spiral, canting or other order lies lower.", "The magnons are from linear spin-wave theory without anisotropy. Their stiffness is the geometric mean of three principal values that run from 27 to 45 meV Å².", "With the same couplings, quantum spins that all had one S would have mean-field and Curie–Weiss temperatures (S + 1)/S times as large as these classical ones. But the model's moments differ in size, and if the real spins do too, no such factor holds."]}, "run_times": {"this_property": ["r²SCAN+U single point, 23 runs (spin-polarised): from 13 s (16 atoms, 54 k-points) to 37 s (32 atoms, 3×3×3 k-mesh) on 16 vCPUs (AMD EPYC), summing to 10 min.", "UppASD, classical Heisenberg Monte Carlo temperature scan with the model's ground state and spin waves (4 spins and 15 couplings per cell, supercells of some thousands of spins): 13 s on 16 vCPUs (Intel Xeon).", "Together these used 2.8 vCPU-hours."]}}